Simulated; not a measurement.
{"material": "amorphous Sc₀.₈Y₀.₂O₁.₅ on monolayer MoS₂", "family": "amorphous insulators on monolayer channels", "design": {"channel": "MoS2", "host": "Sc", "guest": "Y", "share": 0.2, "nitrogen": 0}, "what": "one periodic stack of partly crystallised Sc₀.₈Y₀.₂O₁.₅ and monolayer MoS₂, with two interfaces", "formula": "Mo12Sc37Y9H8O73S24", "method": "A stack is periodic, with one perfect trigonal prismatic sheet of 12 formula units between the two faces of a film of the insulator. The film was melted and quenched alone by the learned potential PET-MAD, with every mass set to 25 u, and four hydrogens on each face, which extra anions balance (two H₂O in an oxide). Restraints kept it within 21 Å, the anions apart, and each hydrogen on an anion near its face. That potential, with D3's dispersion, laid the sheet on the film and set the stack's height. Then r²SCAN+rVV10 relaxed its atoms for up to about eight steps at Γ, and r²SCAN at one other k-point lined up the sheet and the film's middle by the potentials at their atoms. The insulator's edges are medians over 6 cells of the glass alone, which PET-MAD quenched and r²SCAN relaxed. They are from PBE0 with 1/ε∞ of exact exchange, in one snapshot of PET-MAD's zero-point and 300 K vibrations. The sheet is cut from the 2H crystal, as r²SCAN+rVV10 relaxes that. Its edges are the free sheet's in HSE06, each moved as spin–orbit coupling moves r²SCAN's. The code is our DFT code, but for the crystal, the spin–orbit shifts and the glass's ε∞, which are VASP's.", "check_against_measurements": {"summary": "This method failed its check, against 20 barriers for holes by photoemission on MoS₂ and WS₂ of one or more layers. A change of insulator was 1.31 eV off (root mean square), where 0.5 was allowed and predicting no change gives 1.28. The values were 1.0 eV off, and the worst, one each of TiO₂ and ZnO, 2.5 eV. Three changes of channel on silica were 0.95 eV off, against 0.57. Six conduction edges by internal photoemission were from 0.4 eV too low to 1.4 eV too high. These figures are from before hydrogen was tethered to the anions in the melt. The channel's gap, which the barrier for electrons subtracts, is unchecked, as are the density, the permittivity and the bonds.", "properties": {}}, "caveats": ["The barriers rest on the dipoles of the film's faces, which the potential and the assumed amount of hydrogen set, and the standard errors leave that out. The potential feels no long-range field, and nothing keeps a film unpolarised. So a stack's barriers are for the film's middle, between faces whose own can differ by 2 eV. An insulator that is grown on a sheet may meet it quite differently, and its screening of the sheet's gap isn't included.", "A stack has a gap if r²SCAN gives it over 0.3 eV at its one k-point. The others are averaged in, and the mean is unsound if they are the majority.", "By our own rule, a cell is partly crystallised if its cations' strongest Bragg peak is over half a perfect crystal's. Glassy ones have 0.15 to 0.4 of it, and some lie between.", "The hybrid's gaps of these glasses can miss those of real films by about 2 eV either way. Silica's is 9.9 eV against a measured 8.9 (Afanas'ev and Stesmans, 2000).", "The quick quench leaves defects in some films, such as molecules of water, or silicon with under four anions."], "this_stack": {"electron_barrier_ev": 3.094, "hole_barrier_ev": 0.772, "r2scan_gap_at_one_k_point_ev": 1.627}, "mean_of_all_stacks": {"electron_barrier_ev": 3.212, "hole_barrier_ev": 0.654, "percent_with_a_gap": 100.0}, "partly_crystallised": true, "strongest_bragg_peak_of_the_cations": 0.644, "closest_pair_across_without_hydrogen": {"atoms": "S–O", "angstrom": 2.69}, "hydrogens_on_no_anion": 0, "oxygens_with_two_or_more_hydrogens": 0, "quench_ps": 15.0, "structure_from_learned_potential": {"lattice_angstrom": [[11.0, 0.0, 0.0], [-5.5, 9.526, 0.0], [0.0, 0.0, 22.138]], "sites_fractional": [["Mo", 0.1616, 0.6512, 0.0592], ["S", 0.8291, 0.3194, 0.9905], ["S", 0.8301, 0.3188, 0.1294], ["Mo", 0.328, 0.9834, 0.057], ["S", 0.9954, 0.6499, 0.989], ["S", 0.9972, 0.6525, 0.1303], ["Mo", 0.1611, 0.1517, 0.0573], ["S", 0.8303, 0.8134, 0.9918], ["S", 0.8295, 0.8174, 0.1305], ["Mo", 0.329, 0.4851, 0.0588], ["S", 0.993, 0.1513, 0.9879], ["S", 0.9967, 0.1511, 0.1297], ["Mo", 0.4933, 0.816, 0.0601], ["S", 0.1622, 0.4854, 0.989], ["S", 0.1637, 0.4856, 0.1296], ["Mo", 0.4948, 0.3173, 0.0581], ["S", 0.1602, 0.9833, 0.9872], ["S", 0.1611, 0.9846, 0.126], ["Mo", 0.661, 0.6495, 0.0605], ["S", 0.3289, 0.3194, 0.9872], ["S", 0.328, 0.3172, 0.1282], ["Mo", 0.8292, 0.9839, 0.0598], ["S", 0.4965, 0.652, 0.9893], ["S", 0.4936, 0.65, 0.1302], ["Mo", 0.6605, 0.152, 0.0601], ["S", 0.3289, 0.8156, 0.9882], ["S", 0.3274, 0.8191, 0.1291], ["Mo", 0.8301, 0.4866, 0.0601], ["S", 0.4975, 0.1521, 0.9878], ["S", 0.4909, 0.1495, 0.1281], ["Mo", 0.9959, 0.8151, 0.0594], ["S", 0.664, 0.4857, 0.9893], ["S", 0.6604, 0.4822, 0.1299], ["Mo", 0.9972, 0.3185, 0.0595], ["S", 0.6589, 0.9852, 0.9917], ["S", 0.6614, 0.9846, 0.1301], ["O", 0.9916, 0.5445, 0.2841], ["O", 0.3057, 0.1491, 0.7711], ["O", 0.7266, 0.8667, 0.8904], ["Sc", 0.2925, 0.2393, 0.5361], ["Sc", 0.9185, 0.0792, 0.7436], ["Sc", 0.4216, 0.0367, 0.627], ["Sc", 0.8311, 0.2642, 0.4016], ["O", 0.7521, 0.3799, 0.3577], ["Y", 0.6125, 0.8741, 0.404], ["Sc", 0.8279, 0.7228, 0.6521], ["O", 0.7946, 0.4122, 0.7321], ["O", 0.8661, 0.2183, 0.3138], ["Y", 0.1337, 0.9484, 0.7281], ["Sc", 0.6198, 0.384, 0.4296], ["O", 0.3977, 0.3653, 0.6056], ["Sc", 0.7148, 0.1489, 0.5383], ["O", 0.8016, 0.0167, 0.539], ["O", 0.6109, 0.5918, 0.8128], ["O", 0.7277, 0.9076, 0.7697], ["O", 0.2981, 0.856, 0.2781], ["Sc", 0.7989, 0.2691, 0.6767], ["O", 0.0778, 0.1694, 0.5684], ["Y", 0.1923, 0.2203, 0.8222], ["Sc", 0.8071, 0.7125, 0.4838], ["O", 0.9435, 0.9292, 0.6876], ["O", 0.5805, 0.9932, 0.615], ["O", 0.2316, 0.276, 0.2989], ["Sc", 0.3302, 0.2577, 0.6826], ["O", 0.528, 0.9345, 0.4979], ["O", 0.2884, 0.8231, 0.6007], ["Sc", 0.3151, 0.7514, 0.5163], ["O", 0.1357, 0.2167, 0.72], ["O", 0.0258, 0.7158, 0.6555], ["Sc", 0.1159, 0.8567, 0.29], ["O", 0.1182, 0.5776, 0.5509], ["O", 0.8267, 0.6689, 0.742], ["Sc", 0.3659, 0.5031, 0.3117], ["O", 0.6502, 0.1043, 0.7538], ["O", 0.9245, 0.9061, 0.4452], ["Sc", 0.7965, 0.2976, 0.8154], ["Sc", 0.6405, 0.4776, 0.7418], ["Sc", 0.3108, 0.7465, 0.3472], ["O", 0.1257, 0.7648, 0.369], ["O", 0.1869, 0.102, 0.4692], ["Sc", 0.2924, 0.7883, 0.7817], ["Sc", 0.6124, 0.8426, 0.5547], ["Sc", 0.9238, 0.5918, 0.3648], ["O", 0.7267, 0.2935, 0.5964], ["O", 0.8997, 0.8224, 0.5696], ["O", 0.9434, 0.271, 0.7684], ["O", 0.1078, 0.7894, 0.7928], ["O", 0.9013, 0.7222, 0.2991], ["Sc", 0.7147, 0.6884, 0.3207], ["O", 0.5522, 0.5178, 0.2749], ["Sc", 0.5947, 0.3721, 0.5792], ["Sc", 0.1294, 0.4029, 0.7259], ["O", 0.7439, 0.4932, 0.5118], ["Sc", 0.4399, 0.5972, 0.7877], ["O", 0.1257, 0.0106, 0.3509], ["O", 0.9956, 0.4015, 0.651], ["O", 0.5888, 0.225, 0.2488], ["O", 0.2511, 0.0656, 0.2513], ["O", 0.2019, 0.5304, 0.3315], ["Sc", 0.4329, 0.5469, 0.481], ["Sc", 0.2584, 0.2191, 0.3887], ["O", 0.6642, 0.2248, 0.4606], ["O", 0.4145, 0.9885, 0.8385], ["Y", 0.4379, 0.0816, 0.3057], ["O", 0.1566, 0.6056, 0.7354], ["Sc", 0.9127, 0.0099, 0.6107], ["O", 0.7465, 0.1659, 0.8783], ["O", 0.3546, 0.9394, 0.7174], ["O", 0.2269, 0.0451, 0.6326], ["Sc", 0.1034, 0.8978, 0.4291], ["Y", 0.8103, 0.7909, 0.8184], ["O", 0.2463, 0.4883, 0.6448], ["Y", 0.1165, 0.8591, 0.5705], ["Sc", 0.4626, 0.5766, 0.6439], ["O", 0.5026, 0.2256, 0.6802], ["O", 0.6003, 0.3188, 0.813], ["O", 0.9867, 0.7034, 0.4773], ["Sc", 0.4794, 0.1271, 0.7624], ["Sc", 0.168, 0.6333, 0.6426], ["O", 0.4373, 0.1991, 0.3926], ["O", 0.4657, 0.954, 0.3802], ["O", 0.8315, 0.0963, 0.6656], ["O", 0.9206, 0.5092, 0.8385], ["O", 0.9858, 0.4693, 0.4216], ["O", 0.659, 0.534, 0.6425], ["O", 0.0739, 0.2361, 0.4057], ["Y", 0.9453, 0.0778, 0.3352], ["Sc", 0.618, 0.9118, 0.692], ["Sc", 0.9321, 0.4974, 0.5074], ["Sc", 0.4497, 0.0575, 0.4599], ["O", 0.4571, 0.7133, 0.7092], ["Sc", 0.9707, 0.6033, 0.7519], ["Sc", 0.1672, 0.4512, 0.4181], ["O", 0.4216, 0.7492, 0.8298], ["O", 0.2471, 0.4321, 0.8054], ["O", 0.2331, 0.3972, 0.5047], ["Sc", 0.0985, 0.3713, 0.5743], ["O", 0.2571, 0.8954, 0.4857], ["O", 0.482, 0.7063, 0.3342], ["O", 0.6765, 0.7984, 0.6344], ["O", 0.4813, 0.3912, 0.493], ["O", 0.8084, 0.0738, 0.4188], ["O", 0.4474, 0.1533, 0.5475], ["O", 0.4441, 0.4521, 0.7207], ["O", 0.7593, 0.8814, 0.3293], ["O", 0.7339, 0.5977, 0.3992], ["Y", 0.8027, 0.3383, 0.2634], ["O", 0.3231, 0.6548, 0.4411], ["O", 0.3592, 0.4381, 0.3957], ["Y", 0.6146, 0.9618, 0.8443], ["O", 0.6278, 0.7343, 0.4779], ["O", 0.9236, 0.2961, 0.5147], ["Sc", 0.9719, 0.0994, 0.4783], ["O", 0.0112, 0.0117, 0.8087], ["O", 0.4281, 0.6597, 0.5597], ["H", 0.2828, 0.0698, 0.2104], ["H", 0.0702, 0.5287, 0.2956], ["H", 0.2411, 0.2108, 0.2714], ["H", 0.5567, 0.4371, 0.2605], ["H", 0.5718, 0.342, 0.8502], ["H", 0.9761, 0.5515, 0.874], ["H", 0.7951, 0.9378, 0.9165], ["H", 0.3672, 0.9966, 0.8735]]}, "structure_after_r2scan": {"lattice_angstrom": [[11.0, 0.0, 0.0], [-5.5, 9.526, 0.0], [0.0, 0.0, 22.138]], "sites_fractional": [["Mo", 0.0925, 0.5806, 0.0641], ["S", 0.76, 0.2492, 0.9943], ["S", 0.7613, 0.2466, 0.1345], ["Mo", 0.2589, 0.9127, 0.0636], ["S", 0.9246, 0.5802, 0.9942], ["S", 0.9262, 0.5802, 0.1356], ["Mo", 0.093, 0.0801, 0.0643], ["S", 0.7583, 0.7448, 0.9952], ["S", 0.7577, 0.7465, 0.1359], ["Mo", 0.2591, 0.4147, 0.0632], ["S", 0.9272, 0.0819, 0.9949], ["S", 0.9269, 0.081, 0.1351], ["Mo", 0.4254, 0.7474, 0.064], ["S", 0.0921, 0.4147, 0.9927], ["S", 0.0936, 0.4149, 0.1348], ["Mo", 0.4262, 0.2471, 0.0635], ["S", 0.0906, 0.912, 0.9936], ["S", 0.0916, 0.9119, 0.1347], ["Mo", 0.5916, 0.5797, 0.0649], ["S", 0.2587, 0.2467, 0.9925], ["S", 0.2598, 0.2492, 0.1335], ["Mo", 0.759, 0.9134, 0.0646], ["S", 0.4269, 0.5814, 0.9932], ["S", 0.4239, 0.5803, 0.1349], ["Mo", 0.5937, 0.081, 0.0642], ["S", 0.2588, 0.7466, 0.993], ["S", 0.259, 0.747, 0.1347], ["Mo", 0.7588, 0.4137, 0.0652], ["S", 0.4267, 0.0801, 0.993], ["S", 0.4273, 0.08, 0.1334], ["Mo", 0.9244, 0.7458, 0.0652], ["S", 0.5935, 0.4145, 0.9936], ["S", 0.5906, 0.4123, 0.1352], ["Mo", 0.9271, 0.2486, 0.0639], ["S", 0.5931, 0.9147, 0.9937], ["S", 0.592, 0.9134, 0.135], ["O", 0.0043, 0.5494, 0.2786], ["O", 0.3253, 0.166, 0.7689], ["O", 0.7623, 0.8928, 0.8909], ["Sc", 0.3145, 0.2594, 0.5354], ["Sc", 0.9354, 0.0959, 0.7435], ["Sc", 0.4409, 0.0581, 0.6253], ["Sc", 0.8521, 0.2834, 0.4009], ["O", 0.7679, 0.3929, 0.3539], ["Y", 0.6247, 0.893, 0.4028], ["Sc", 0.845, 0.7435, 0.6511], ["O", 0.8132, 0.4269, 0.7309], ["O", 0.8797, 0.2272, 0.3133], ["Y", 0.153, 0.9648, 0.7267], ["Sc", 0.6429, 0.4071, 0.4278], ["O", 0.4193, 0.3869, 0.6043], ["Sc", 0.7376, 0.1705, 0.536], ["O", 0.825, 0.0394, 0.5395], ["O", 0.6311, 0.6074, 0.8124], ["O", 0.7446, 0.9212, 0.7686], ["O", 0.3096, 0.8785, 0.2762], ["Sc", 0.8166, 0.287, 0.6735], ["O", 0.1017, 0.1933, 0.5677], ["Y", 0.2109, 0.2389, 0.818], ["Sc", 0.8304, 0.7376, 0.4824], ["O", 0.9617, 0.9474, 0.6877], ["O", 0.604, 0.0189, 0.614], ["O", 0.2685, 0.3056, 0.2973], ["Sc", 0.3496, 0.2756, 0.6809], ["O", 0.5505, 0.9581, 0.4964], ["O", 0.31, 0.8461, 0.5993], ["Sc", 0.3371, 0.7755, 0.5151], ["O", 0.1551, 0.235, 0.7181], ["O", 0.0469, 0.7365, 0.6551], ["Sc", 0.1289, 0.8807, 0.2882], ["O", 0.1404, 0.5986, 0.5503], ["O", 0.8446, 0.6844, 0.74], ["Sc", 0.3836, 0.5291, 0.3106], ["O", 0.6706, 0.1203, 0.7548], ["O", 0.9475, 0.9308, 0.4418], ["Sc", 0.8159, 0.3116, 0.8139], ["Sc", 0.6591, 0.4925, 0.7399], ["Sc", 0.3248, 0.7689, 0.3454], ["O", 0.1353, 0.7816, 0.3672], ["O", 0.2065, 0.1261, 0.4675], ["Sc", 0.3115, 0.8052, 0.7815], ["Sc", 0.6347, 0.8645, 0.5536], ["Sc", 0.9413, 0.6045, 0.3576], ["O", 0.753, 0.3204, 0.5923], ["O", 0.9178, 0.8468, 0.5692], ["O", 0.9651, 0.288, 0.7688], ["O", 0.1258, 0.8053, 0.792], ["O", 0.919, 0.7396, 0.2915], ["Sc", 0.7365, 0.7074, 0.3184], ["O", 0.5704, 0.5439, 0.273], ["Sc", 0.6171, 0.396, 0.5766], ["Sc", 0.1482, 0.4216, 0.7243], ["O", 0.7651, 0.5186, 0.509], ["Sc", 0.4606, 0.6145, 0.7864], ["O", 0.1529, 0.0361, 0.3496], ["O", 0.015, 0.4184, 0.6503], ["O", 0.5974, 0.2348, 0.2446], ["O", 0.2549, 0.0815, 0.2454], ["O", 0.2167, 0.5512, 0.3308], ["Sc", 0.4523, 0.5685, 0.4799], ["Sc", 0.2802, 0.2467, 0.3885], ["O", 0.6862, 0.249, 0.4592], ["O", 0.4357, 0.0053, 0.838], ["Y", 0.4449, 0.1036, 0.3051], ["O", 0.1767, 0.6244, 0.734], ["Sc", 0.9387, 0.0348, 0.6108], ["O", 0.7692, 0.1793, 0.8785], ["O", 0.374, 0.9565, 0.7166], ["O", 0.2479, 0.0677, 0.6316], ["Sc", 0.1256, 0.9201, 0.4287], ["Y", 0.8316, 0.8068, 0.8161], ["O", 0.267, 0.5086, 0.6435], ["Y", 0.1327, 0.8749, 0.5696], ["Sc", 0.4834, 0.5976, 0.6428], ["O", 0.5253, 0.2457, 0.6798], ["O", 0.6193, 0.3341, 0.8121], ["O", 0.0137, 0.734, 0.4847], ["Sc", 0.4986, 0.1439, 0.7616], ["Sc", 0.1941, 0.6569, 0.6419], ["O", 0.458, 0.2251, 0.3918], ["O", 0.4797, 0.9773, 0.3782], ["O", 0.8499, 0.1139, 0.6657], ["O", 0.9381, 0.5246, 0.8361], ["O", 0.0017, 0.4939, 0.4205], ["O", 0.6787, 0.5526, 0.6414], ["O", 0.0917, 0.2601, 0.4045], ["Y", 0.9591, 0.0883, 0.3392], ["Sc", 0.6351, 0.9305, 0.6912], ["Sc", 0.9521, 0.5198, 0.5074], ["Sc", 0.4715, 0.0822, 0.4586], ["O", 0.4725, 0.7325, 0.7084], ["Sc", 0.9892, 0.62, 0.7491], ["Sc", 0.1852, 0.4752, 0.418], ["O", 0.4418, 0.7658, 0.8301], ["O", 0.2675, 0.451, 0.8037], ["O", 0.2535, 0.4189, 0.5028], ["Sc", 0.1211, 0.3942, 0.5732], ["O", 0.2813, 0.9211, 0.4843], ["O", 0.4937, 0.7333, 0.331], ["O", 0.6912, 0.814, 0.6341], ["O", 0.5021, 0.413, 0.4907], ["O", 0.8243, 0.0921, 0.42], ["O", 0.4689, 0.1774, 0.5465], ["O", 0.4638, 0.4715, 0.7194], ["O", 0.7737, 0.8954, 0.3311], ["O", 0.7652, 0.6203, 0.3959], ["Y", 0.8129, 0.3424, 0.2624], ["O", 0.3442, 0.6797, 0.4394], ["O", 0.3784, 0.465, 0.3946], ["Y", 0.6354, 0.9749, 0.8436], ["O", 0.6489, 0.7553, 0.4763], ["O", 0.9477, 0.3172, 0.5114], ["Sc", 0.9948, 0.1246, 0.4788], ["O", 0.0306, 0.0292, 0.8075], ["O", 0.4486, 0.6831, 0.5583], ["H", 0.2872, 0.0755, 0.2057], ["H", 0.0854, 0.539, 0.2918], ["H", 0.2648, 0.2363, 0.2683], ["H", 0.5672, 0.4589, 0.2591], ["H", 0.5954, 0.3634, 0.8491], ["H", 0.0029, 0.5695, 0.8687], ["H", 0.8362, 0.9773, 0.9092], ["H", 0.3915, 0.0163, 0.8733]]}, "definitions": "The barrier for holes is the channel's valence edge less the insulator's, and that for electrons is the insulator's conduction edge less the channel's. By our own rule, the glass's valence edge passes over one filled level for every 20 anions, which in oxides usually puts it 0.2 to 0.7 eV under the highest, and with nitrogen can put it further. Its conduction edge passes over up to as many empty levels that are spread over fewer than ten atoms.", "run_times": ["r²SCAN and HSE06 on the channel in our DFT code, 2 runs (3 to 12 atoms): 8 to 30 s each on 16 vCPUs (AMD EPYC, Intel Xeon).", "melt, quench and vibrations of the glass with PET-MAD, 6 runs (100 atoms): 1,062 to 2,041 s each on 4 vCPUs (AMD EPYC, Intel Xeon).", "r²SCAN relaxation of the glass in our DFT code, 6 runs (100 atoms): 71 to 405 s each on 16 vCPUs (AMD EPYC, Intel Xeon).", "levels of the glass in our DFT code, once with HSE06 and twice with dielectric-dependent PBE0, 6 runs (100 atoms): 217 to 459 s each on 16 vCPUs (AMD EPYC, Intel Xeon).", "melt and quench of the film with PET-MAD, 16 runs (127 atoms): 1,062 to 2,477 s each on 4 vCPUs (AMD EPYC, Intel Xeon).", "relaxation of the sheet on the film with PET-MAD and D3, 16 runs (163 atoms): 277 to 875 s each on 4 vCPUs (AMD EPYC, Intel Xeon).", "r²SCAN+rVV10 relaxation of the stack in our DFT code, 16 runs (163 atoms): 62 to 233 s each on 16 vCPUs (AMD EPYC, Intel Xeon)."]}